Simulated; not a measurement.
{"subject": "Diffusion of one Zn adatom on bare InP(110)", "series": ["Adatoms on bare InP(110), in which the adatom changes", "Zn adatoms on bare faces of compounds and semiconductors, in which the substrate changes"], "substrate": "The cell has In₃₀P₃₀ and one adatom, in 12.49 × 11.77 Å at 90°, and is 24.3 Å high. The slab was cut from the bulk crystal, with 5 atomic layers and a bare, relaxed back. The lowest 2 are held. Its lattice constants are r²SCAN+rVV10's. The clean slab was relaxed in each semilocal method, also from one random shake, which found nothing lower by over 0.02 eV.", "method": {"r²SCAN+rVV10": "Plane-wave PAW in the DFT code, with a cutoff of 450 eV (the middle of a smooth one), 2 × 2 k-points shifted off Γ, Gaussian smearing of 0.01 eV extrapolated to zero, and a dipole correction. Spin is collinear, with a free moment. Each site and saddle is converged to 0.03 eV/Å on DFT's own forces, and each saddle's DFT curvature along its path is negative or nearly zero, unless a doubt says otherwise. Forces had an SCF tolerance of 1e-6 eV an atom, which is looser than the default. Each energy had the default, and the program's search for lower electronic states.", "rev-vdW-DF2": "Converged in the same way in the same cell, with a cutoff of 420 eV. Its points began at r²SCAN+rVV10's, and it had no search of its own for other sites or paths.", "PBEsol": "Converged in the same way in the same cell, with a cutoff of 420 eV. Its points began at r²SCAN+rVV10's, and it had no search of its own for other sites or paths.", "HSE06+D3(BJ)": "Single points on r²SCAN+rVV10's structures, at 420 eV, with the search for lower electronic states. D3 has its published weights, under which its coefficients can jump along a path, so the barriers are HSE06's without it. Only each route's highest saddle was repeated.", "search": "The learned potential PET-MAD-S v1.6.0, corrected to this case's 39 r²SCAN+rVV10 points, proposed the structures. From 17 unlike places it found 1 site and traced 4 paths between sites. Exchange with the surface's atoms isn't covered. Every energy here is DFT's, but which sites a saddle joins, and the stability of each point in other directions, rest on that corrected potential. Further rounds let routes stop at minima beneath the surface that lie above the lowest site, but DFT converged no lower route, so the sites and routes are the earlier rounds'.", "left_out": "The energies have no zero-point or thermal part, and no spin–orbit coupling. The cell is neutral, and the surface has no defects but those named."}, "known_errors": ["Against 87 measured barriers on flat faces, mostly of metals, r²SCAN+rVV10's median error is 26% (0.08 eV), more often too high than too low, which misses our mark of 20%. Between cases that share an adatom or a substrate and differ by over 0.1 eV, it has the right order in 169 of 186 pairs, with a mean error of 47% of the mean difference. The measurements have errors too, and those of different laboratories sometimes differ severalfold. Only 9 of them aren't on metals (Ge(001), Si(001), TiO2(110), graphene), and there the median error is 31% (0.09 eV), or 26% in PBEsol.", "Against 26 measured adsorption energies of metal atoms, nearly all on metals, r²SCAN+rVV10's median error is 26% (0.53 eV; always guessing the measured median gives 15%), and it binds too strongly in 21. That misses our mark of 10%.", "A harder search from other starts, begun on another potential, was made for 19 random cases of this sort (4 slower ones, on the less symmetric faces above all, had not ended, and may do worse). It changed 1 of 18 barriers by over 0.03 eV (+0.12 eV), and 3 more had a value in only one of the searches. Rearranged structures are only met by chance, and it met one over 0.1 eV below the usual search's lowest in 4 of those cases. In one its lowest site was 0.1 eV (3%) lower.", "Thicker or wider slabs of this sort weren't tried with an adatom."], "meanings": "An adsorption energy is from the clean slab and the free atom, and is negative where the atom binds. A barrier for hopping is the highest saddle on the lowest route that was found from the adatom's lowest site to a copy of it, less that site's energy. A structure counts as rearranged, and not as a site, if an atom of the slab has left its place, or if the adatom lies over 2 Å below where it would touch the slab from above (by covalent radii).", "doubts": ["Some of these results are doubtful; see the notes after them."], "energies_eV": {"barrier for hopping, in the easiest direction": {"r²SCAN+rVV10": 0.524, "rev-vdW-DF2": 0.409, "PBEsol": 0.457, "HSE06": 0.52}, "barrier for hopping, in any other direction": {"r²SCAN+rVV10": 0.926, "rev-vdW-DF2": 0.618, "PBEsol": 0.799, "HSE06": 0.675}, "adsorption energy": {"r²SCAN+rVV10": -1.105, "rev-vdW-DF2": -0.75, "PBEsol": -1.01, "HSE06+D3(BJ)": -1.045}, "adsorption energy in the rearranged structure": {"r²SCAN+rVV10": -1.524}}, "agreement_between_methods": ["The barrier for hopping spans 0.115 eV among these 4 methods, or 24% of their mean size.", "The adsorption energy spans 0.355 eV among these 4 methods, or 36% of their mean size.", "They agree on the sign of each energy that more than one of them gives."], "rates_per_second": {"about": "At 25, 100, 250 and 400 °C, for crossing one copy of that saddle from the site that its barrier counts from, by transition-state theory with no tunnelling or recrossing. Every method takes r²SCAN+rVV10's prefactors, which treat the adatom alone, on a held slab, as a quantum harmonic oscillator. The prefactors haven't been checked against measurements, and an error of 0.1 eV in a barrier changes a rate 49-fold at 25 °C and 5.6-fold at 400 °C.", "hopping, in the easiest direction": {"prefactor": "3.2e12, 3.1e12, 3.1e12, 3.1e12 (from vibrations of 1.6, 2.8 and 5.2 THz at the site, and 2.1 and 3.6 THz across the saddle)", "r²SCAN+rVV10": "4.4e3, 2.6e5, 2.8e7, 3.7e8", "rev-vdW-DF2": "3.9e5, 9.4e6, 3.6e8, 2.7e9", "PBEsol": "6.0e4, 2.1e6, 1.2e8, 1.2e9", "HSE06": "5.1e3, 3.0e5, 3.1e7, 4.0e8", "fastest_over_slowest": "88, 36, 13, 7.3"}, "hopping, in any other direction": {"prefactor": "4.4e13, 4.3e13, 4.3e13, 4.3e13 (from vibrations of 1.6, 2.8 and 5.2 THz at the site, and 0.6 and 0.9 THz across the saddle)", "r²SCAN+rVV10": "9.8e-3, 1.4e1, 5.1e4, 5.0e6", "rev-vdW-DF2": "1.6e3, 2.0e5, 4.8e7, 1.0e9", "PBEsol": "1.4e0, 7.0e2, 8.6e5, 4.4e7", "HSE06": "1.7e2, 3.3e4, 1.3e7, 3.8e8", "fastest_over_slowest": "1.6e5, 1.4e4, 9.3e2, 2.0e2"}}, "routes_in_r²SCAN+rVV10": {"barrier for hopping, in the easiest direction": "The route runs along the [1-10] chains. On the corrected potential the route has 2 moves, of 1.7 and 2.5 Å, and advances by (-4.2, 0.0) Å.", "barrier for hopping, in any other direction": "The route runs across the [1-10] chains. On the corrected potential the route has 1 move, of 5.9 Å, and advances by (0.0, 5.9) Å."}, "sites_and_saddles_in_r²SCAN+rVV10": {"lowest site": {"nearest_neighbours_A": "1 P at 2.43, 1 In at 2.63", "height_over_the_clean_slab's_outermost_atom_A": 0.72, "most_displaced_atom_of_the_slab": "In, by 0.59 Å", "adatom's_Bader_charge_e": 0.26, "adatom's_Hirshfeld_moment_muB": 0.0, "highest_filled_and_lowest_empty_level_at_the_sampled_k_points_from_the_vacuum_eV": {"r²SCAN+rVV10": [-5.3, -3.65], "HSE06+D3(BJ)": [-5.41, -3.44]}, "atoms_around_the_adatom_A": "Zn 0.00 0.00 0.00; P -1.15 -1.97 -0.85; In 0.76 2.34 -0.91; P 0.84 0.89 -3.08; In -1.20 -0.61 -3.10; P 2.92 -1.89 -0.73; In 0.95 -3.24 -1.43; P -1.25 3.94 -0.68; In 2.88 -0.62 -2.99"}, "saddle of the hop in the easiest direction": {"energy_over_the_lowest_site_eV": 0.524, "nearest_neighbours_A": "1 P at 2.52, 2 In at 3.11, 1 In at 3.22", "height_over_the_clean_slab's_outermost_atom_A": 0.63, "most_displaced_atom_of_the_slab": "In, by 0.27 Å", "adatom's_Bader_charge_e": 0.11, "adatom's_Hirshfeld_moment_muB": 0.0, "highest_filled_and_lowest_empty_level_at_the_sampled_k_points_from_the_vacuum_eV": {"r²SCAN+rVV10": [-5.11, -3.99], "HSE06+D3(BJ)": [-5.19, -3.74]}, "adatom's_rough_share_of_the_motion_along_the_path": 0.65, "atoms_around_the_adatom_A": "Zn 0.00 0.00 0.00; P 0.00 -2.40 -0.76; In 1.92 2.19 -1.09; In -1.92 2.19 -1.09; In 0.00 -1.09 -3.03; P 2.06 0.41 -2.94; P -2.06 0.41 -2.94; P 0.00 3.75 -0.66"}, "saddle of the hop in another direction": {"energy_over_the_lowest_site_eV": 0.926, "nearest_neighbours_A": "1 P at 3.34, 1 P at 3.39, 1 In at 3.61", "height_over_the_clean_slab's_outermost_atom_A": 2.63, "most_displaced_atom_of_the_slab": "In, by 0.03 Å", "adatom's_Bader_charge_e": 0.03, "adatom's_Hirshfeld_moment_muB": 0.0, "highest_filled_and_lowest_empty_level_at_the_sampled_k_points_from_the_vacuum_eV": {"r²SCAN+rVV10": [-5.49, -3.88], "HSE06+D3(BJ)": [-5.58, -3.68]}, "adatom's_rough_share_of_the_motion_along_the_path": 0.99, "atoms_around_the_adatom_A": "Zn 0.00 0.00 0.00; P -2.04 -0.29 -2.62; P 2.12 -0.29 -2.62; In 0.04 -1.54 -3.26; In -2.05 0.98 -4.86; In 2.12 0.98 -4.86"}, "rearranged structure": {"energy_over_the_lowest_site_eV": -0.42, "place": "beneath the surface", "nearest_neighbours_A": "1 P at 2.39, 1 P at 2.40, 1 P at 2.41, 1 P at 2.46", "height_over_the_clean_slab's_outermost_atom_A": -2.36, "most_displaced_atom_of_the_slab": "In, by 3.57 Å, with its neighbours 1 P at 2.74, 1 P at 2.95, 1 In at 3.09, 1 P at 3.24, 1 In at 3.56 Å", "adatom's_Bader_charge_e": 0.67, "adatom's_Hirshfeld_moment_muB": 0.0, "highest_filled_and_lowest_empty_level_at_the_sampled_k_points_from_the_vacuum_eV": {"r²SCAN+rVV10": [-5.26, -3.6]}, "atoms_around_the_adatom_A": "Zn 0.00 0.00 0.00; P -0.02 -1.35 -1.98; P -1.96 1.38 0.04; P 1.94 1.43 0.00; P 0.06 -1.28 2.11; In 1.87 0.52 3.11; In -2.15 -2.45 1.69; In 2.04 -2.66 1.53; In 2.01 -2.89 -2.07; In 4.08 0.06 0.02; In -2.05 -2.89 -2.05; In -2.10 2.92 -2.00; In 2.05 2.97 -2.03; In -4.14 0.06 0.08; In -0.02 -0.01 -4.19"}}, "clean_surface": {"band_edges_on_a_Γ_centred_2x2_mesh_from_the_vacuum_eV": {"r²SCAN+rVV10": [-5.41, -4.07], "HSE06+D3(BJ)": [-5.6, -3.91]}, "the_same_at_the_k_points_of_the_adatom's_runs,_which_can_miss_the_edges": {"r²SCAN+rVV10": [-5.66, -3.79], "HSE06+D3(BJ)": [-5.86, -3.61]}}, "free_atom": {"moment_muB": {"r²SCAN+rVV10": 0.0, "rev-vdW-DF2": 0.0, "PBEsol": 0.0, "HSE06+D3(BJ)": 0.0}}, "notes_on_the_results": {"doubts": ["The search met a structure in which the atom has gone beneath the surface, or displaced or reacted with its atoms, and which is 0.42 eV lower in r²SCAN+rVV10. So any barriers are those of a metastable adatom, and the barrier to that structure, which wasn't calculated, may be lower."]}, "run_times": ["r²SCAN+rVV10 relaxation of a clean slab (60 atoms): 77 s on 16 vCPUs (AMD EPYC).", "search for sites and paths on the learned potential PET-MAD-S v1.6.0 (61 atoms): 169 s on 8 vCPUs (AMD EPYC).", "r²SCAN+rVV10 single points that steer the search in the DFT code, 13 runs (61 atoms): 9 to 18 s each on one H100.", "search for sites and paths on the learned potential PET-MAD-S v1.6.0, corrected to the DFT points so far, 6 runs (61 atoms): 162 to 1,114 s each on 8 vCPUs (AMD EPYC).", "r²SCAN+rVV10 points that settle a minimum, and its search for lower states, in the DFT code, 4 runs (61 atoms): 22 to 40 s each on one H100.", "r²SCAN+rVV10 points that settle a saddle, and its search for lower states, in the DFT code, 2 runs (61 atoms): 25 to 29 s each on one H100.", "r²SCAN+rVV10 single point of a clean slab, with the search for lower states, in the DFT code (60 atoms): 274 s on 16 vCPUs (Intel Xeon).", "r²SCAN+rVV10 states of a free atom in the DFT code (1 atoms): 23 s on 8 vCPUs (AMD EPYC).", "r²SCAN+rVV10 single point of a clean slab, for its band edges, in the DFT code (60 atoms): 9 s on one H200.", "r²SCAN+rVV10 single points for the adatom's vibrations in the DFT code, 3 runs (61 atoms): 15 to 16 s each on one H100.", "rev-vdW-DF2 relaxation of a clean slab, 2 runs (60 atoms): 17 to 62 s each on 16 vCPUs (AMD EPYC).", "rev-vdW-DF2 single point of a clean slab, with the search for lower states, in the DFT code (60 atoms): 73 s on 16 vCPUs (AMD EPYC).", "rev-vdW-DF2 states of a free atom in the DFT code (1 atoms): 14 s on 8 vCPUs (AMD EPYC).", "rev-vdW-DF2 points that settle a saddle, and its search for lower states, in the DFT code, 2 runs (61 atoms): 27 to 29 s each on one H100.", "rev-vdW-DF2 points that settle a minimum, and its search for lower states, in the DFT code (61 atoms): 23 s on one H100.", "PBEsol relaxation of a clean slab, 2 runs (60 atoms): 11 to 44 s each on 16 vCPUs (AMD EPYC).", "PBEsol single point of a clean slab, with the search for lower states, in the DFT code (60 atoms): 38 s on 16 vCPUs (AMD EPYC).", "PBEsol states of a free atom in the DFT code (1 atoms): 11 s on 8 vCPUs (AMD EPYC).", "PBEsol points that settle a saddle, and its search for lower states, in the DFT code, 2 runs (61 atoms): 27 to 34 s each on one H100.", "PBEsol points that settle a minimum, and its search for lower states, in the DFT code (61 atoms): 21 s on one H100.", "HSE06+D3(BJ) single point of a clean slab, with the search for lower states, in the DFT code (60 atoms): 29 s on one H200.", "HSE06+D3(BJ) states of a free atom in the DFT code (1 atoms): 31 s on 8 vCPUs (AMD EPYC 9755).", "HSE06+D3(BJ) single point of a clean slab, for its band edges, in the DFT code (60 atoms): 9 s on one H200.", "HSE06+D3(BJ) single points, with the search for lower states, in the DFT code (61 atoms): 51 s on one H100."]}